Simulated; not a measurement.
{"material": "amorphous Si₄₅Y₃₅B₂₀ oxynitride with 20% N", "nominal_atomic_percent": {"B": 7.79, "N": 12.21, "O": 48.85, "Si": 17.52, "Y": 13.63}, "how_its_cells_were_made": "The learned potential PET-MAD-S 1.6 cooled 6 melts of about 100 atoms (starting temperature 3900 to 4400 K) at 110 to 120 K/ps, with its pressure corrected to DFT's, to 45% of their starting temperature, and then to 300 K in a few ps. VASP, in r²SCAN+rVV10 without spin, then relaxed each glass's atoms and volume at 0 K. Springs kept the hot anions from pairing. So fast a quench leaves more disorder than a real glass has, and the composition may really crystallise or unmix.", "caution": "Some of these results are doubtful; see the notes after them.", "cell": "Number 3 of 6. One cell's values scatter about the glass's.", "atoms_in_the_cell": {"B": 8, "N": 12, "O": 49, "Si": 17, "Y": 14}, "structure": {"method": "A learned potential's quench, last relaxed in r²SCAN+rVV10 by our DFT code.", "cubic_cell_side_angstrom": 11.125, "positions_angstrom": {"B": [[5.6, 7.78, 10.46], [0.94, 3.04, 7.61], [4.36, 7.26, 8.22], [1.08, 8.14, 5.06], [4.26, 10.42, 5.82], [1.47, 0.65, 7.84], [10.92, 9.12, 0.85], [4.99, 1.42, 10.68]], "N": [[3.79, 1.37, 10.14], [5.26, 7.76, 9.06], [6.19, 1.77, 0.08], [8.25, 0.15, 5.34], [7.74, 4.19, 0.11], [1.79, 2.02, 7.97], [7.01, 6.49, 2.12], [5.11, 8.51, 2.66], [11.07, 5.51, 10.04], [4.05, 0.59, 5.71], [11.05, 10.37, 0.25], [10.65, 0.28, 3.59]], "O": [[8.36, 4.68, 8.41], [0.04, 8.92, 2.24], [6.63, 8.67, 10.8], [4.05, 3.17, 6.48], [8.39, 1.36, 2.89], [10.6, 3.33, 0.96], [0.44, 7.9, 8.97], [5.35, 3.96, 9.7], [5.65, 6.36, 5.5], [1.43, 10.84, 8.85], [7.05, 8.61, 5.29], [10.1, 5.96, 7.05], [2.5, 5.28, 9.17], [7.57, 6.98, 7.28], [1.04, 0.15, 6.59], [6.85, 10.78, 7.58], [1.88, 3.74, 10.99], [3.11, 5.06, 4.89], [8.16, 6.18, 4.86], [5.02, 2.57, 4.01], [9.73, 2.49, 4.88], [1.63, 7.35, 4.1], [5.61, 10.95, 2.25], [8.52, 1.85, 7.54], [5.07, 6.95, 0.3], [10.81, 3.32, 8.01], [4.26, 6.07, 2.75], [10.52, 7.89, 0.32], [8.54, 10.62, 0.61], [9.22, 9.07, 6.59], [7.92, 4.35, 2.91], [1.24, 7.97, 6.38], [9.77, 6.31, 2.8], [9.05, 7.17, 9.29], [1.51, 4.3, 2.37], [9.01, 9.23, 3.78], [0.39, 9.3, 4.75], [1.93, 6.38, 0.54], [3.53, 6.88, 7.33], [2.29, 2.65, 4.56], [4.24, 9.16, 5.88], [9.35, 10.0, 9.14], [3.1, 10.39, 3.36], [6.4, 1.96, 6.16], [1.52, 4.1, 6.76], [5.64, 3.98, 1.46], [3.53, 9.96, 0.82], [1.41, 1.68, 1.46], [9.77, 1.33, 10.39]], "Si": [[10.57, 7.13, 9.99], [2.7, 3.73, 5.68], [7.05, 7.03, 5.71], [9.26, 1.09, 4.28], [1.59, 5.33, 10.51], [6.25, 3.45, 10.88], [10.57, 9.75, 3.51], [8.3, 5.94, 3.26], [1.07, 3.25, 1.21], [9.62, 10.83, 10.49], [5.29, 7.02, 1.94], [7.13, 4.83, 1.53], [7.51, 0.88, 6.78], [4.9, 2.02, 5.57], [8.37, 9.57, 5.33], [8.82, 6.16, 8.0], [4.23, 9.94, 2.28]], "Y": [[3.5, 3.25, 8.93], [7.16, 9.36, 1.71], [11.1, 9.56, 7.59], [7.39, 9.0, 8.6], [10.17, 1.24, 1.5], [3.63, 4.07, 2.96], [6.38, 1.8, 2.39], [9.21, 3.63, 6.58], [1.84, 0.52, 4.55], [2.16, 0.07, 10.95], [3.89, 7.24, 4.78], [1.19, 6.22, 7.65], [9.62, 3.56, 10.0], [0.69, 6.51, 2.27]]}}, "density": {"method": "The volume that VASP's r²SCAN+rVV10 gave after the learned potential's quench.", "known_error": "It was 4% from the measured density (root mean square) in 45 oxide glasses and dense films.", "g_per_cm3": 3.33}, "thermal_conductivity": {"method": "Calculated by the harmonic theory of Allen and Feldman, in r²SCAN+rVV10 without spin, by our plane-wave PAW DFT code. That relaxed the cell's atoms again at its volume, to 0.003 eV/Å, and found its force constants by perturbation theory, at 500 eV and Γ. They were interpolated to 4×4×4 wavevectors, with the long-ranged forces of the Born charges. A mode's diffusivity sums its couplings to the others by the heat flux, and we gave that sum's delta function a Gaussian's standard deviation of 1.4 meV, which is four spacings of the lower half of the modes. The modes have Bose–Einstein statistics, and the structure is frozen at every temperature. Anharmonicity, the long free paths of sound waves, any electrons' heat and a film's interfaces are left out.", "known_error": "It usually reads low, and it failed its check on films. For about 55 bulk oxide glasses at room temperature, it gave a median 0.8 of the measured value, and 0.65 to 1.1 for eight in ten. About a quarter of those were measured as diffusivities, which we multiplied by our own heat capacities. For 19 oxide and nitride films the median was 0.8 too, but that range was 0.5 to 1.6, and it predicted the changes between one laboratory's films no better than assuming none. In–Zn and In–Ga–Zn oxides read 0.45 to 0.75, and no oxide of Hf or Zr could be checked. Other temperatures are nearly unchecked, and the cold values can be much lower still, as Si₃N₄'s was at 100 K.", "at_300_k_w_per_m_k": 0.604, "along_x_y_and_z_at_300_k_w_per_m_k": [0.53, 0.631, 0.649], "by_temperature_w_per_m_k": {"100 K": 0.353, "150 K": 0.457, "200 K": 0.524, "250 K": 0.57, "300 K": 0.604, "400 K": 0.649, "500 K": 0.677, "600 K": 0.695}}, "dielectric_response": {"method": "Perturbation theory in r²SCAN+rVV10 by our DFT code, on a shifted 2×2×2 mesh, with the ions' part from the harmonic modes at Γ. One soft mode can dominate that part in a cell.", "known_error": "These weren't themselves checked against measurements. In 356 oxide cells both constants were a median 2% above those of a method in VASP, whose static constant erred by about 25% against measured oxides. That one was 1.6 to 1.8 times too high for five of nine films with much La or Zr, and only 0.4 to 0.6 of the four highest measured constants, those of Nb₂O₅, SrTa₂O₆, LaLuO₃ and a bismuth borate.", "electronic_dielectric_constant": 3.02, "static_dielectric_constant": 9.87, "mean_born_charges_e": {"B": 1.99, "N": -2.16, "O": -1.92, "Si": 3.08, "Y": 3.67}}, "notes_on_the_results": {"caution": ["In this cell, as last relaxed in r²SCAN+rVV10 by our DFT code, boron has only two neighbours within 2 Å at 3 of 8 sites. The learned potential's fast quench often leaves such atoms, which a real glass needn't have. In r²SCAN+rVV10, cells with them typically have a harmonic mode at 1,800 to 2,100 cm⁻¹, which cells without them lack."]}, "run_times": ["r²SCAN+rVV10 relaxation, perturbation theory with a field and Allen–Feldman sums in our DFT code (100 atoms): 403 s on 16 vCPUs (AMD EPYC)."]}